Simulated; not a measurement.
{"what": "The passage of one Ne atom from the gas through monolayer h-BN with a triangular nine-atom hole (six B and three N) whose 9 rim atoms each carry one H.", "series": ["Gases through monolayer h-BN with a triangular nine-atom hole (six B and three N) whose 9 rim atoms each carry one H (the gas changes)", "Ne through openings in monolayer h-BN (the opening changes)"], "method": "Plane-wave PAW DFT in VASP 6.6.1, with Gaussian smearing of 0.01 eV, and a correction of the energy for the cell's dipole. Structures, and every value that names no other method, are from r²SCAN+rVV10 on Γ alone, at its own lattice constant. Structures, paths and vibrations are on quicker settings (450 eV, coarser grids and softer datasets), and the values under energies are single points at 500 eV. At each minimum and top the next lower total moment was tried too. So was the next higher, if the free guest and the empty sheet have that much, if moments were opposed, or if the gap for turning a spin was under 1.2 eV. Where a low-lying state had two or more unpaired electrons on separate atoms, one start with those opposed was tried as well. The values of HSE06+D3(BJ), rev-vdW-DF2, RPBE+D3(0) are single points at those structures, from r²SCAN+rVV10's lowest spin state and any of another total within 0.4 eV, and not their own minima or saddles. D3 is added by the library dftd3, with no three-body term. The periodic cell is neutral, with one guest, and the sheet free-standing, with no substrate or field. Spin is collinear, with no spin–orbit coupling. Energies are static, with no zero-point or thermal terms, except where they say so.", "search": "The learned potential PET-MAD-S 1.6 proposed the structures. It relaxed the gas from 36 random places and turns within the sheet, each at a fixed height and within 3.1 Å of the defect's middle, and from ten above it. From 1 of the lowest of those in which the gas and the sheet stayed whole, it pulled the gas out to both sides, which gave 1 whole way through. r²SCAN+rVV10 followed the lowest from end to end, by our own optimiser: each image was relaxed across the path, with a spring to its proposed place, and the saddles of any highest humps were then converged with no spring. A saddle's order was tested only in the gas's own vibrations. Minima were relaxed in r²SCAN+rVV10 with every atom free and the cell fixed. No way was tried on which the gas comes out in pieces or changes atoms with the sheet, and reactions weren't searched for, so a lower route or minimum may exist.", "lab_check": "This kind missed four of its five marks against measurements, in r²SCAN+rVV10, one of them only for want of two rates. The barriers out of bilayer silica's cage for Ar, Kr and Xe are 1% under, 11% over and 22% over those that we infer from release temperatures on Ru (Zhong et al., Adv. Funct. Mater. 29, 1806583), so their rise from Ar to Xe is 57% too steep. Ten wells on graphene are 19% deeper in all than values scaled from graphite's, and neon's twice as deep. Three wells' heights are within 4%. Of twelve measured limits on rates through perfect sheets, ten are met, and for two we have no rate. We found no measured barrier for a known vacancy, boundary or hole, so those are unchecked.", "known_errors": "The search can miss a lower path or minimum. Eight random cases were searched again, harder and from another seed: seven gave the same within 2 meV, and one a top 16% higher. In cells 1.8 times as large, three cases on graphene and h-BN had tops and wells within 7%. The other functionals are at the main one's lattice constant, so part of their spread is strain. In graphene and h-BN, RPBE gains about 0.8 eV for each Å by which the sheet's bonds lengthen in all, which can be most of a low barrier, and rev-vdW-DF2 a third of that. On the chalcogenides that turns the relaxations' noise into up to 0.01 eV, or all of helium's well. ", "definitions": "Energies count from the free, relaxed gas and the empty sheet, unless they say otherwise. The path runs from above the sheet to below it. A height is that of the gas's centre of mass over the sheet's middle plane, as that lies about the opening. A well is a minimum in which the gas is whole, and none of its atoms lies within 1.2 times their covalent radii's sum of one of the sheet's. A minimum that fails that test counts as bonded, but for a noble gas's. The energy that is simply called the well's is that of the lowest before the path's first hump, or where the faces are alike, of any deeper one after its last, whose mirror image would come first. One within the opening is any between the first and last humps, and can lie outside the sheet. The contacts are the shortest, and the tightest for the atoms' covalent radii, and needn't be whole shells. An element's widening is the mean move, away from the gas and within the sheet's plane, of its atom that is nearest to the gas and any up to 0.3 Å further.", "empty_sheet": {"cell": "B42N45H9", "lattice_constant_A": 2.498, "faces_are_alike": true, "widest_straight_channel_radius_to_the_nuclei_A": 2.01, "buckling_A": 2.07, "cell_moment_muB": 0, "gap_between_the_cells_levels_at_Γ_eV": {"r²SCAN+rVV10": 4.73, "HSE06+D3(BJ)": 5.16}, "about": "This is the lowest form that was found from starts near the plain cut. One whose atoms have hopped to other sites could be lower.", "largest_move_as_the_opening_relaxed_A": 2.0}, "free_gas": {"moment_muB": 0}, "outcome": "In r²SCAN+rVV10 the top lies under the free gas, so it's a barrier only to a molecule that has settled in a well.", "energies": {"top_over_the_free_gas_eV": {"r²SCAN+rVV10": -0.038, "HSE06+D3(BJ)": 0.01, "rev-vdW-DF2": -0.008, "RPBE+D3(0)": -0.045}, "well_over_the_free_gas_eV": {"r²SCAN+rVV10": -0.067, "HSE06+D3(BJ)": -0.043, "rev-vdW-DF2": -0.052, "RPBE+D3(0)": -0.075}, "top_over_the_well_eV": {"r²SCAN+rVV10": 0.028, "HSE06+D3(BJ)": 0.053, "rev-vdW-DF2": 0.043, "RPBE+D3(0)": 0.029}}, "agreement": {"top_over_the_free_gas": "The 4 functionals span 0.055 eV (145% of r²SCAN+rVV10's value), and differ in sign.", "well_over_the_free_gas": "The 4 functionals span 0.032 eV (48% of r²SCAN+rVV10's value), and agree on the sign."}, "the_gas's_vibrations_per_cm": {"about": "Harmonic, with the sheet held still, and negative where imaginary. Those under about 100 are within the noise.", "at_the_top": [61, 148], "along_the_path": 28}, "what_zero_point_energy_would_add_to_the_top_eV": 0.013, "well_before_the_top": {"height_A": 1.34, "from_the_axis_A": 0.85, "closest_contacts_A": ["Ne to H 2.59", "Ne to H 2.80", "Ne to N 3.24", "Ne to H 2.89"], "bader_charge_e": -0.01, "largest_move_of_a_sheet_atom_A": 0.02, "cell_moment_muB": 0, "gap_between_the_cells_levels_at_Γ_eV": {"r²SCAN+rVV10": 4.79, "HSE06+D3(BJ)": 5.26}}, "top_of_the_path": {"height_A": -0.01, "from_the_axis_A": 0.42, "closest_contacts_A": ["Ne to H 2.35", "Ne to H 2.36", "Ne to H 2.36", "Ne to N 3.07", "Ne to N 3.07"], "bader_charge_e": -0.01, "widening_A": {"H": 0.02, "N": 0.02}, "largest_move_of_a_sheet_atom_A": 0.11, "cell_moment_muB": 0, "gap_between_the_cells_levels_at_Γ_eV": {"r²SCAN+rVV10": 4.89, "HSE06+D3(BJ)": 5.36}, "energy_of_deforming_the_sheet_alone_eV": 0.01}, "path": {"about": "In r²SCAN+rVV10 on the quicker settings, with the smearing's entropy. Here energies count from the first image, in which the gas is already near the sheet, at about -0.01 eV from the free gas. The images include the saddles that were climbed. The others are only roughly relaxed, on springs, and can lie a few per cent over those. Of two humps that mirror each other only one was climbed.", "images_height_A": [4.37, 3.84, 3.3, 2.77, 2.24, 1.71, 1.19, 0.69, -0.01, -0.7, -1.18, -1.71, -2.23, -2.77, -3.3, -3.84, -4.37], "images_eV": [0.0, 0.0, -0.01, -0.02, -0.03, -0.05, -0.05, -0.04, -0.03, -0.04, -0.05, -0.04, -0.03, -0.02, -0.01, 0.0, 0.0], "saddles": [{"height_A": -0.01, "eV": -0.03}]}, "structures": {"about": "Cartesian positions in Å, from r²SCAN+rVV10, of the guest and then of 30 of the sheet's atoms about its way.", "cell": [[14.99, 8.654, 0.0], [-14.99, 8.654, 0.0], [0.0, 0.0, 14.0]], "empty": ["B 3.84 -0.76 -0.88", "N 5.05 -1.46 -0.52", "N 3.90 0.67 -1.01", "N -2.50 2.95 -0.01", "B -1.25 3.63 0.02", "N 0.00 2.94 0.02", "B 1.25 3.63 0.01", "N 2.50 2.95 0.03", "N -3.78 -3.62 0.42", "B -1.25 -5.03 0.27", "B -2.56 -2.91 0.72", "N -1.32 -3.64 0.64", "B 1.25 -5.03 -0.27", "N 1.32 -3.64 -0.65", "B 2.55 -2.91 -0.72", "N 3.78 -3.62 -0.43", "N 2.63 -1.51 -1.04", "N -5.05 -1.46 0.51", "B -3.84 -0.76 0.88", "N -2.63 -1.51 1.04", "N -3.91 0.66 1.02", "H -0.46 -3.17 0.88", "H -1.78 -1.03 1.28", "H -3.10 1.16 1.38", "H -2.51 1.96 -0.18", "H 0.00 1.93 0.02", "H 2.51 1.96 0.20", "H 3.10 1.16 -1.37", "H 1.78 -1.02 -1.28", "H 0.46 -3.17 -0.88"], "well_before_the_top": ["Ne 0.74 -0.42 1.34", "B 3.84 -0.76 -0.89", "N 5.05 -1.46 -0.53", "N 3.91 0.66 -1.03", "N -2.50 2.95 0.00", "B -1.25 3.63 0.02", "N 0.00 2.94 0.01", "B 1.25 3.63 0.00", "N 2.50 2.95 0.01", "N -3.79 -3.62 0.43", "B -1.25 -5.03 0.27", "B -2.56 -2.91 0.72", "N -1.32 -3.64 0.64", "B 1.25 -5.03 -0.27", "N 1.32 -3.64 -0.65", "B 2.56 -2.91 -0.73", "N 3.79 -3.62 -0.44", "N 2.63 -1.52 -1.05", "N -5.05 -1.46 0.52", "B -3.84 -0.76 0.88", "N -2.63 -1.51 1.04", "N -3.91 0.66 1.03", "H -0.46 -3.17 0.87", "H -1.78 -1.02 1.28", "H -3.10 1.16 1.38", "H -2.51 1.96 -0.17", "H 0.00 1.93 0.02", "H 2.51 1.96 0.18", "H 3.10 1.16 -1.38", "H 1.78 -1.03 -1.29", "H 0.46 -3.17 -0.88"], "top_of_the_path": ["Ne -0.01 -0.42 -0.01", "B 3.85 -0.77 -0.92", "N 5.06 -1.47 -0.53", "N 3.92 0.66 -1.06", "N -2.50 2.95 0.02", "B -1.25 3.64 0.02", "N 0.00 2.94 0.00", "B 1.25 3.64 -0.03", "N 2.50 2.95 -0.03", "N -3.79 -3.62 0.44", "B -1.25 -5.02 0.28", "B -2.56 -2.92 0.75", "N -1.33 -3.64 0.66", "B 1.25 -5.02 -0.28", "N 1.33 -3.64 -0.66", "B 2.56 -2.92 -0.75", "N 3.79 -3.62 -0.44", "N 2.65 -1.53 -1.10", "N -5.05 -1.47 0.54", "B -3.85 -0.77 0.92", "N -2.65 -1.52 1.10", "N -3.91 0.66 1.06", "H -0.46 -3.17 0.89", "H -1.81 -1.04 1.38", "H -3.11 1.15 1.42", "H -2.51 1.95 -0.14", "H 0.00 1.94 0.00", "H 2.51 1.95 0.13", "H 3.11 1.15 -1.43", "H 1.81 -1.04 -1.38", "H 0.46 -3.17 -0.89"]}, "run_times": ["r²SCAN+rVV10 relaxations of the perfect sheet's unit in VASP, at eight lattice constants (2 atoms): 412 s on 8 vCPUs (AMD EPYC).", "starting structures, relaxed by the learned potential PET-MAD-S 1.6, 2 runs (96 atoms): 79 to 372 s each on 4 vCPUs (AMD EPYC, Intel Xeon).", "r²SCAN+rVV10 relaxation in VASP, with any trials of other spin states, 9 runs (96 to 97 atoms): 566 to 5,941 s each on 16 vCPUs (AMD EPYC, Intel Xeon).", "a search for resting places and paths, by the learned potential PET-MAD-S 1.6 (97 atoms): 191 s on 8 vCPUs (Intel Xeon).", "r²SCAN+rVV10 relaxation of one image across its path, in VASP, 18 runs (97 atoms): 218 to 454 s each on 16 vCPUs (AMD EPYC, Intel Xeon).", "r²SCAN+rVV10 search for a saddle in VASP, with the guest's vibrations and any trials of other spin states there (97 atoms): 1,319 s on 16 vCPUs (AMD EPYC).", "single points in VASP, with any trials of other spin states, by r²SCAN+rVV10, rev-vdW-DF2, RPBE+D3(0), 3 runs (96 to 97 atoms): 693 to 903 s each on 16 vCPUs (AMD EPYC, Intel Xeon).", "single points in VASP, with any trials of other spin states, by r²SCAN+rVV10, HSE06+D3(BJ), 3 runs (96 to 97 atoms): 630 to 663 s each on 32 vCPUs (AMD EPYC, Intel Xeon).", "single points in VASP, with any trials of other spin states, by r²SCAN+rVV10 (96 atoms): 399 s on 16 vCPUs (AMD EPYC).", "single points in VASP, with any trials of other spin states, by r²SCAN+rVV10, rev-vdW-DF2, RPBE+D3(0) (1 atoms): 213 s on 8 vCPUs (AMD EPYC).", "single points in VASP, with any trials of other spin states, by r²SCAN+rVV10, HSE06+D3(BJ) (1 atoms): 157 s on 8 vCPUs (AMD EPYC).", "single points in VASP, with any trials of other spin states, by r²SCAN+rVV10 (1 atoms): 58 s on 8 vCPUs (AMD EPYC)."]}